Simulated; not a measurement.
{"formula": "La2CuSn3", "space_group": "Fmmm", "property": "optical response and colour of a metal", "method": {"name": "r²SCAN", "program": "dft", "known_error": "In our tests on 21 metals, its reflectance near 633 nm missed the measured one by 4 percentage points in the median, but by 19 to 28 in copper, TiN and AuAl₂, and in an earlier test by 38 in VN."}, "notes": ["The spectrum is that of independent particles, without local fields or spin–orbit coupling. The free electrons' damping isn't calculated, but taken as 0.1 eV. The transitions between bands are smeared by 0.1 eV, and their lifetimes, which would smooth peaks and dips, are left out.", "A reflectance is a flat surface's at normal incidence, and the colour is that of its mirror reflection in daylight. They and ε are means over polarisations. The film is free-standing and has that mean ε, and the sunlight is AM1.5G. The sphere is far smaller than the wavelength, and a value for a range is a mean over photon energy.", "r²SCAN misplaces the f levels of La, so the transitions from or to them are unreliable.", "The lowest plasmon is taken as the first energy at which ε₁ rises through zero with an ε₂ under 2, or under 5 if that zero is sharp. The strongest peak of energy loss can lie far higher. Over 8 eV ε₁ often grazes zero, so the plasmon can be many eV wide, and another zero could have counted. Its energy hasn't been tested against measurement."], "structure": {"cell": {"a": 9.219, "b": 8.954, "c": 15.942}, "sites": [["La", "8f", 0.25, 0.25, 0.25], ["La", "8h", 0, 0.2398, 0], ["Cu", "8i", 0, 0, 0.3306], ["Sn", "8i", 0, 0, 0.1736], ["Sn", "16n", 0.2295, 0, 0.4121]], "relaxed_in": "r²SCAN", "starting_structure": "a guess, made by putting other elements into a known structure and scaling its cell"}, "values": {"unscreened_plasma_energy_of_free_electrons_eV": 2.59, "least_unscreened_plasma_energy_over_polarisations_eV": 2.33, "polarisation_of_plasmon_and_onset": "along a", "lowest_plasmon_eV": 12.78, "interband_onset_eV": null, "reflectance_percent": {"450 nm": 46, "550 nm": 48, "633 nm": 50, "650 nm": 51}, "permittivity_at_633_nm": {"ε1": 1.1, "ε2": 17}, "interband_ε2": {"0.5 eV": 21, "0.75 eV": 20, "1 eV": 27, "1.25 eV": 28, "1.5 eV": 32, "2 eV": 16, "3 eV": 16, "5 eV": 8.1}, "colour_CIELAB": {"L*": 75, "a*": 1, "b*": 1, "C*": 2}, "sunlight_absorbed_by_an_opaque_piece_percent": 48, "daylight_through_a_10_nm_film_percent": 27, "width_of_hyperbolic_range_eV": 0.0, "absorption_of_a_small_sphere_in_water_um2_per_um3": {"400 to 700 nm": 15, "700 to 1350 nm": 4.5}, "mean_interband_ε2_from_800_to_2500_nm": 25}, "ground_state": {"method": "r²SCAN", "program": "dft", "energy_above_hull_meV_per_atom": 27, "magnetic_order": "none"}, "notes_on_the_results": {"notes": ["The free electrons' plasma energy is 2.59 eV (2.9 along a, 2.3 along b and 2.5 along c). The plasmon is given for light polarised along a, where the crystal conducts best. That polarisation's ε₁ first rises through zero at 0.54 eV, but with an ε₂ of 31 that is too damped to count as a plasmon. The lowest zero that is sharp, or has little loss, is the plasmon at 12.78 eV.", "Up to 8 eV, the mean ε₂ of the transitions between bands has a local peak of 32 at 1.4 eV. For light polarised along a, the ε₂ of the transitions between bands is already over 1 at 0.3 eV, the lowest energy that is looked at, so no onset is given. A clear window, in which it stays under 1 just above the plasmon, is looked for only where the plasmon lies under 5 eV.", "At 633 nm, by axis, ε is −1.9 + 18i along a, 5.2 + 14i along b and 0.03 + 19i along c. Depending on the polarisation, it reflects 54% along a, 43% along b and 53% along c, a contrast of 11 points.", "The absorption of a small sphere of it in water has no strong, clear peak between 0.5 and 5 eV, but rises to 60 μm² per μm³ by 5 eV. The sphere's plasmon needs ε₁ near −3.5 and a small ε₂.", "From 2.96 eV to 4.18 eV, ε₁ is negative for one polarisation and positive for another, and that is the widest of several such stretches. But to count as hyperbolic it has to be larger in size than ε₂ in both, and no such range is 0.05 eV wide. Within that stretch it comes nearest at 3.44 eV, where ε is −4.6 + 13i along a, 2.4 + 9.7i along b and −1.9 + 13i along c."]}, "run_times": {"this_property": ["r²SCAN single point with independent-particle optics (12 atoms, 192 k-points, 48-point k-mesh for the optics, 223 bands, k·p interpolation between the k-points): 3.1 min on 4 vCPUs (AMD EPYC)."]}}